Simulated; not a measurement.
{"material": "amorphous Ta₆₀Zr₄₀ oxide", "family": "optical oxide films and glasses", "design": {"base": "Ta", "second": "Zr", "second_percent": 40, "third": null, "third_percent": 0, "fourth": null, "fourth_percent": 0}, "nominal_atomic_percent": {"O": 69.7, "Ta": 18.18, "Zr": 12.12}, "method": "One cell of this glass, which learned potentials quenched from the melt and DFT then relaxed. One cell's values scatter about the glass's. Springs kept the hot anions from pairing. So fast a quench leaves more disorder than a real glass has, and the composition may really crystallise or unmix. VASP then calculated the cells in r²SCAN+rVV10 at one k-point, without spin. A cell counts as relaxed if no force is over 0.15 eV/Å. A learned potential proposes how the ions follow a strain or a field, and directions in which it slides are pinned. That can leave one cell's modulus a fifth too high. The moduli are Voigt's averages, an upper bound. Neighbours are counted within 1.32 times the cation's usual distance to its three nearest anions, and their means are over the cations. The mean bond length averages each kind of bond's median. The formation energy is from the elements' crystals and molecules, whose runs had their own cutoff and k-meshes, with no correction. The electrons' responses are plain r²SCAN's. The spectrum is of independent electrons on a finer mesh, with the empty bands raised by HSE06's shift. Tauc's line is fitted where α is 30,000 to 200,000 per cm, and no gap is given where it ends well below the cells' lowest transitions. The index is at 633 nm, from ε∞ in a finite field, with that spectrum's dispersion.", "check_against_measurements": {"summary": "Against measurements on dense films and bulk glasses of oxides and oxynitrides, this method's mean error, and its root-mean-square error in a change, were: density 1% low and 5% (45 cases); Young's modulus 18% low and 21% (29 cases); index 1% high and 3% (34 cases); dielectric constant κ 3% low and 37% (76 cases); Tauc gap 13% low and 23% (31 cases, and 1 with no value). Over amorphous materials of all sorts, they were 1% high and 2% for 50 bond lengths, and 1% high and 13% for 53 coordination numbers. No formation energy or thermal conductivity was compared.", "properties": {"density": {"bar": "met", "least_change_taken_as_resolved": "12%"}, "Young's modulus": {"bar": "missed, with an error in a change of 21% (23% among films), against a bar of 11% and 64% for predicting no change", "least_change_taken_as_resolved": "26%"}, "refractive index": {"bar": "missed, with an error in a change of 4.1% among films, against a bar of 3.5% and 19% for predicting no change", "least_change_taken_as_resolved": "7%"}, "dielectric constant κ": {"bar": "missed, with an error in a change of 37% (45% among films), against a bar of 15% and 90% for predicting no change", "least_change_taken_as_resolved": "57%"}, "Tauc gap": {"bar": "missed, with an error in a change of 23%, against a bar of 9% and 39% for predicting no change", "least_change_taken_as_resolved": "26%"}, "mean bond length": {"bar": "missed, with an error in a change of 2.7% among films, against a bar of 2% and 22% for predicting no change", "least_change_taken_as_resolved": "4%"}, "mean coordination number": {"bar": "missed, with an error in a change of 13% (15% among films), against a bar of 10% and 69% for predicting no change", "least_change_taken_as_resolved": "17%"}}}, "known_limit": "In the comparison with measurements, five of nine films with much La or Zr had a calculated κ of 1.6 to 1.8 times the measured one, though two of LaLuO₃ had a third too little. So a rise in κ that comes from adding either may not be real.", "atoms_in_the_cell": {"O": 69, "Ta": 18, "Zr": 12}, "density_g_per_cm3": 6.517, "youngs_modulus_gpa": 99.315, "mean_coordination": 5.8, "mean_bond_length_angstrom": 2.032, "formation_energy_ev_per_atom": -3.24, "bulk_modulus_gpa": 90.107, "shear_modulus_gpa": 37.725, "failures": [], "structure_from_the_learned_potential": {"cubic_cell_side_angstrom": 11.178, "positions_angstrom": {"O": [[9.648, 7.069, 6.671], [7.386, 5.402, 6.541], [10.591, 1.682, 5.618], [5.617, 11.003, 6.651], [9.434, 7.871, 0.718], [11.023, 0.327, 10.452], [10.914, 9.478, 8.117], [2.379, 3.97, 1.319], [8.034, 0.818, 5.738], [6.799, 8.958, 4.754], [10.972, 5.553, 4.803], [1.265, 11.052, 4.401], [5.023, 2.964, 0.151], [2.41, 7.157, 7.97], [5.165, 10.637, 9.517], [8.626, 7.792, 9.311], [7.766, 0.242, 3.404], [0.964, 1.815, 8.152], [3.228, 4.162, 9.734], [9.089, 1.207, 0.982], [1.51, 6.505, 0.034], [3.316, 1.54, 6.508], [9.17, 3.788, 5.226], [3.194, 9.375, 5.309], [3.123, 6.58, 4.763], [1.693, 3.552, 4.805], [3.437, 9.052, 11.047], [4.873, 6.622, 6.702], [5.841, 5.923, 4.07], [9.246, 5.466, 10.485], [3.21, 1.531, 3.497], [4.189, 3.89, 3.25], [11.133, 6.616, 2.38], [3.893, 0.731, 0.497], [8.357, 6.726, 4.157], [6.363, 0.449, 0.873], [0.593, 8.517, 3.713], [10.627, 1.684, 3.06], [6.77, 5.375, 10.573], [1.26, 7.648, 5.939], [7.161, 9.125, 2.105], [2.894, 10.038, 2.33], [11.128, 6.443, 9.076], [0.402, 4.056, 11.048], [1.019, 4.345, 8.503], [4.122, 1.68, 8.974], [1.56, 1.399, 1.15], [7.377, 6.605, 1.713], [7.198, 1.484, 9.732], [10.045, 9.99, 5.448], [9.418, 3.827, 7.947], [10.957, 3.977, 2.302], [6.479, 8.049, 10.651], [2.263, 6.018, 2.705], [3.493, 4.255, 6.795], [9.631, 0.786, 8.29], [5.073, 11.107, 4.015], [5.614, 4.247, 8.591], [1.797, 10.6, 7.183], [9.791, 2.679, 10.331], [8.453, 10.366, 10.853], [0.723, 9.249, 0.76], [9.761, 10.066, 2.512], [5.591, 3.362, 5.682], [4.896, 7.698, 2.681], [4.654, 5.475, 1.151], [2.251, 10.952, 9.541], [4.166, 8.983, 7.789], [4.196, 6.476, 9.831]], "Ta": [[6.707, 7.574, 3.237], [10.119, 7.779, 8.321], [3.357, 7.709, 6.475], [4.284, 5.846, 2.984], [8.929, 5.706, 5.537], [5.008, 4.819, 10.543], [7.896, 6.871, 11.075], [7.848, 10.745, 1.525], [3.101, 10.785, 3.926], [1.0, 5.257, 1.318], [10.701, 8.521, 1.885], [1.148, 6.753, 4.187], [5.382, 1.12, 10.441], [6.549, 10.786, 5.061], [10.363, 4.369, 9.493], [5.546, 4.802, 6.855], [0.572, 0.096, 8.682], [8.961, 0.869, 10.152]], "Zr": [[3.617, 2.962, 5.059], [2.099, 5.883, 9.413], [4.753, 8.512, 9.808], [0.761, 9.638, 5.727], [3.444, 2.414, 1.654], [9.686, 0.268, 4.194], [2.248, 10.579, 0.394], [9.129, 2.157, 6.78], [2.655, 2.987, 8.14], [10.923, 2.25, 1.05], [3.871, 11.094, 7.75], [11.034, 3.325, 4.288]]}}, "structure_relaxed_by_dft": {"cubic_cell_side_angstrom": 11.16, "positions_angstrom": {"O": [[9.647, 7.038, 6.683], [7.369, 5.396, 6.548], [10.589, 1.688, 5.611], [5.599, 10.998, 6.635], [9.411, 7.853, 0.741], [11.033, 0.376, 10.456], [10.915, 9.463, 8.134], [2.388, 3.949, 1.306], [8.029, 0.825, 5.727], [6.76, 8.936, 4.76], [10.946, 5.522, 4.827], [1.226, 11.037, 4.379], [5.031, 2.956, 0.14], [2.388, 7.207, 7.991], [5.166, 10.621, 9.487], [8.589, 7.751, 9.298], [7.755, 0.232, 3.393], [0.983, 1.84, 8.15], [3.215, 4.171, 9.734], [9.055, 1.188, 0.968], [1.503, 6.49, 0.06], [3.298, 1.555, 6.487], [9.133, 3.756, 5.203], [3.17, 9.358, 5.288], [3.118, 6.582, 4.744], [1.703, 3.575, 4.751], [3.427, 9.04, 11.016], [4.854, 6.629, 6.73], [5.812, 5.909, 4.119], [9.263, 5.455, 10.513], [3.186, 1.533, 3.495], [4.204, 3.87, 3.225], [11.131, 6.599, 2.399], [3.896, 0.72, 0.479], [8.355, 6.702, 4.169], [6.359, 0.426, 0.854], [0.601, 8.5, 3.716], [10.609, 1.677, 3.038], [6.771, 5.356, 10.529], [1.262, 7.623, 5.94], [7.201, 9.085, 2.136], [2.876, 10.019, 2.32], [11.112, 6.437, 9.099], [0.422, 3.998, 11.019], [1.027, 4.372, 8.479], [4.118, 1.691, 8.948], [1.582, 1.38, 1.164], [7.359, 6.557, 1.733], [7.188, 1.486, 9.691], [10.007, 9.955, 5.449], [9.43, 3.862, 7.908], [10.918, 3.961, 2.28], [6.467, 8.041, 10.674], [2.248, 5.951, 2.72], [3.475, 4.284, 6.752], [9.647, 0.782, 8.27], [5.055, 11.103, 3.997], [5.581, 4.246, 8.572], [1.769, 10.621, 7.145], [9.742, 2.684, 10.299], [8.458, 10.328, 10.813], [0.717, 9.219, 0.732], [9.767, 10.066, 2.504], [5.584, 3.344, 5.676], [4.893, 7.671, 2.669], [4.643, 5.464, 1.153], [2.255, 10.93, 9.51], [4.144, 8.998, 7.765], [4.187, 6.48, 9.82]], "Ta": [[6.707, 7.541, 3.253], [10.1, 7.77, 8.331], [3.339, 7.714, 6.475], [4.266, 5.841, 3.003], [8.927, 5.676, 5.551], [4.992, 4.826, 10.537], [7.882, 6.846, 11.07], [7.849, 10.708, 1.503], [3.077, 10.78, 3.914], [0.989, 5.217, 1.323], [10.696, 8.505, 1.893], [1.14, 6.716, 4.188], [5.369, 1.128, 10.414], [6.539, 10.776, 5.044], [10.366, 4.367, 9.481], [5.531, 4.81, 6.838], [0.571, 0.113, 8.659], [8.939, 0.867, 10.116]], "Zr": [[3.625, 2.963, 5.036], [2.096, 5.91, 9.413], [4.758, 8.519, 9.784], [0.746, 9.612, 5.705], [3.464, 2.408, 1.65], [9.677, 0.264, 4.187], [2.229, 10.562, 0.383], [9.112, 2.17, 6.765], [2.658, 3.014, 8.12], [10.909, 2.2, 1.021], [3.855, 11.096, 7.729], [11.015, 3.317, 4.268]]}}, "run_times": ["melt and quench on the learned potential PET-MAD-S 1.6 (with VASP's single points, to correct its pressure), 6 runs (99 atoms): 5,823 to 7,791 s each on 4 vCPUs (AMD EPYC, Intel Xeon).", "r²SCAN+rVV10 relaxation in VASP, 6 runs (99 atoms): 301 to 1,187 s each on 16 vCPUs (AMD EPYC, Intel Xeon).", "r²SCAN response to a field in VASP, 4 runs (99 atoms): 1,424 to 2,601 s each on 16 vCPUs (AMD EPYC, Intel Xeon).", "r²SCAN+rVV10 force constants in VASP, 4 runs (99 atoms): 466 to 764 s each on 16 vCPUs (AMD EPYC, Intel Xeon).", "r²SCAN+rVV10 elastic constants in VASP, 6 runs (99 atoms): 778 to 1,481 s each on 16 vCPUs (AMD EPYC).", "HSE06 levels in VASP, 4 runs (99 atoms): 163 to 409 s each on 16 vCPUs (AMD EPYC, Intel Xeon).", "r²SCAN optical spectrum in VASP, 4 runs (99 atoms): 481 to 1,045 s each on 16 vCPUs (AMD EPYC, Intel Xeon)."]}